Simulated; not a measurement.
{"formula": "FeRh4Ir", "space_group": "Pmmm", "property": "plasma frequency and Fermi velocity", "method": {"name": "r²SCAN", "program": "The DFT code and BoltzTraP2 26.3.1", "known_error": "In our tests on 28 metals, its plasma frequencies missed the measured ones by 13% in the median and were mostly too high, most of all in the magnets Fe and FeSn, at 1.7 and 2.6 times the measured."}, "notes": ["BoltzTraP2 interpolated the bands from 11336 irreducible k-points. The sums over the Fermi surface are at 300 K, without spin–orbit coupling. The plasma frequency is Drude's, unscreened. All electrons are taken to have one mean free path λ, which isn't calculated. Correlations that make electrons heavier are left out.", "These are the figures of the magnetic order that is given, and can change much with that order.", "The remaining notes are on the crystal's structure and ground state.", "r²SCAN puts the magnetic metals Cr, Fe and Co too low in energy beside many of their compounds, so one that has been made can seem unstable, most of all where that element is among its competing phases.", "r²SCAN can give a metal moments that are too large, or that the real one lacks, and can choose the wrong order."], "structure": {"cell": {"a": 2.691, "b": 3.764, "c": 8.08}, "sites": [["Fe", "1a", 0, 0, 0], ["Rh", "2q", 0, 0, 0.3314], ["Rh", "2t", 0.5, 0.5, 0.1627], ["Ir", "1h", 0.5, 0.5, 0.5]], "relaxed_in": "r²SCAN", "starting_structure": "a calculated one from the Alexandria database"}, "values": {"plasma_frequency_eV": 4.88, "rms_fermi_velocity_1e5_m_per_s": 3.09, "resistivity_times_mean_free_path_1e-16_ohm_m2": 7.32, "lowest_plasma_frequency_eV": 3.54, "highest_plasma_frequency_eV": 6.43, "resistivity_times_mean_free_path_along_best_axis_1e-16_ohm_m2": 4.62, "resistivity_times_mean_free_path_along_worst_axis_1e-16_ohm_m2": 11.6}, "ground_state": {"method": "r²SCAN", "program": "dft", "energy_above_hull_meV_per_atom": 60, "magnetic_order": "antiferromagnetic"}, "notes_on_the_results": {"notes": ["The plasma frequency is 6.43 eV along a, 4.19 along b and 3.54 along c, with a root mean square of 4.88. On their own k-mesh, these sums have 1.30 states per eV and atom at the Fermi level.", "The resistivity times λ is 4.62 × 10⁻¹⁶ Ω m² along a, 9.31 along b and 11.6 along c, with a harmonic mean of 7.32."]}, "run_times": {"this_property": ["r²SCAN single point with band energies, 55 runs (12 atoms, 504 k-points, spin-polarised): from 24 s (bands at 234 k-points) to 67 s (bands at 320 k-points) on 16 vCPUs (AMD EPYC), summing to 39 min.", "BoltzTraP2, band interpolation and Boltzmann transport, 4 runs (12 atoms, 36 bands): from 7 s (100 irreducible k-points) to 26 s (1,547 irreducible k-points) on 4 vCPUs (AMD EPYC), summing to 56 s.", "BoltzTraP2, band interpolation and Boltzmann transport, 2 runs (12 atoms, 36 bands): 70 s (4,050 irreducible k-points) and 8.4 min (11,336 irreducible k-points) on 32 vCPUs (AMD EPYC).", "Together these used 15 vCPU-hours."]}}